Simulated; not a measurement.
{"formula": "IrH2Br6", "space_group": "C2/c", "property": "altermagnetism and spin splitting", "method": {"name": "r²SCAN+rVV10", "program": "dft", "known_error": "Its classing of a given order agreed with a second analysis for all 137 antiferromagnets in our tests, so it is as sure as the calculated order and structure."}, "notes": ["These values belong to the calculated collinear order, which may well not be the real one, and another order would have others.", "The values leave out spin–orbit coupling.", "The remaining notes are on the crystal's structure and ground state.", "Without a U, the gap in r²SCAN+rVV10 of a compound with moments on an open d shell can be several times too narrow.", "The magnetic orders were compared without spin–orbit coupling, which is strong on Ir, and can change which is lowest.", "r²SCAN+rVV10 can choose the wrong magnetic order, or give one to a crystal that really has none."], "caution": "The crystal's structure or ground state is in some doubt; see the notes after the results.", "values": {"is_altermagnet": false, "largest_spin_moment_within_a_sphere_μB": 0.44}, "structure": {"cell": {"a": 13.949, "b": 11.341, "c": 6.353, "beta": 114.44}, "sites": [["Ir", "4e", 0, 0.0832, 0.25], ["H", "8f", 0.1225, 0.4797, 0.8551], ["Br", "8f", 0.1066, 0.0781, 1.0169], ["Br", "8f", 0.117, 0.2293, 0.5051], ["Br", "8f", 0.1346, 0.4051, 0.0493]], "relaxed_in": "r²SCAN+rVV10", "starting_structure": "a calculated one from the Alexandria database"}, "ground_state": {"method": "r²SCAN+rVV10", "program": "dft", "energy_above_hull_meV_per_atom": 46, "magnetic_order": "antiferromagnetic"}, "notes_on_the_results": {"notes": ["In the calculated order, spins are opposed in all of the Ir–Ir pairs at 3.69 Å. The real crystal's pattern can be another.", "It isn't an altermagnet, since an inversion takes one spin's atoms to the other's, which makes the two spins' bands the same at every k-point. None of the orders that were searched is one.", "The remaining notes are on the crystal's structure and ground state.", "The crystal's relaxation moved far from the starting structure.", "Spin–orbit coupling takes the ground state's largest spin moment from 0.44 to 0.27 μB."]}}